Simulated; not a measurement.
{"formula": "KNaSnS3", "space_group": "Cmcm", "property": "Bader charges", "method": {"name": "r²SCAN+rVV10, with Bader's analysis of the density", "program": "our DFT code", "known_error": "In our tests on over 100 crystals, our DFT code's and VASP's mean charges of an element differed by 0.01 e in the median, and by about 0.3 e at most, in perchlorates, where our DFT code's match a calculation with all the electrons."}, "notes": ["A Bader charge is not an oxidation state: in a salt it's usually smaller, and in an alloy it also counts how the atoms share the space.", "Our own script averages the atoms' charges, and gives any maximum of the density on a bond between two like atoms of a non-metal or metalloid to those atoms.", "The values leave out spin–orbit coupling.", "The remaining notes are on the crystal's structure and ground state.", "The gap in r²SCAN+rVV10 is typically 20 to 30% too narrow, by our tests."], "structure": {"cell": {"a": 3.962, "b": 14.507, "c": 11.17}, "sites": [["K", "4c", 0, 0.2591, 0.25], ["Na", "4a", 0, 0, 0], ["Sn", "4c", 0, 0.5448, 0.25], ["S", "4c", 0, 0.9365, 0.25], ["S", "8f", 0, 0.3683, 0.575]], "relaxed_in": "r²SCAN+rVV10", "starting_structure": "a calculated one from the Alexandria database"}, "values": {"mean_charges_e": {"K": 0.84, "Na": 0.86, "Sn": 1.49, "S": -1.06}, "mean_basin_volumes_Å3": {"K": 22.3, "Na": 9.0, "Sn": 18.3, "S": 37.0}}, "ground_state": {"method": "r²SCAN+rVV10", "program": "our DFT code", "energy_above_hull_meV_per_atom": 69, "magnetic_order": "none"}, "run_times": {"this_property": ["Our DFT code, r²SCAN+rVV10 single point with Bader charges (12 atoms, 144 k-points): 38 s on 4 vCPUs (Intel Xeon)."]}}